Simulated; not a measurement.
{"formula": "Ca2Pt7AlSi3", "space_group": "I-4m2", "property": "relaxed structure and formation energy", "method": {"name": "r²SCAN", "program": "our DFT code", "known_error": "On alloys and other crystals with few anions or none in our tests, it missed measured formation enthalpies by 0.05 eV per atom and volumes by 1.5% on average. Its competing phases and elements may have used any of our builds. Put on one zero, their energies agreed within 0.13 meV per atom in nine of ten, but about one magnetic run in fifty ended in another state."}, "notes": ["A learned potential took the relaxation's first steps, and DFT finished it. No distortion of lower symmetry was looked for, except any that an order of spins or orbitals brings, so the crystal may be unstable against one.", "The values with spin–orbit coupling rest on a further run, with no atom moved. All the others leave it out. In our tests on six compounds, our DFT code and VASP differed by 0.01 eV per atom on average in the coupling's effect on the formation energy.", "The hull is built from a list of measured and predicted phases of these elements, in the same method. Most of those were relaxed by a learned potential and then loosely by DFT, which in a few left the potential's cell as it was.", "In our tests the cohesive energies of 22 transition metals missed by 0.4 eV per atom on average, and a compound carries its elements' errors in proportion.", "The states at the Fermi level are averaged over about 0.1 eV.", "A label such as Pt1 counts that element's sites, in the structure's order.", "The formation energy is relative to fcc Ca, fcc Pt, fcc Al and diamond Si.", "Our list of phases has no other structure of this formula, so none was compared."], "structure": {"cell": {"a": 4.015, "c": 27.534}, "sites": [["Ca", "4e", 0, 0, 0.3371], ["Pt", "2a", 0, 0, 0], ["Pt", "4e", 0, 0, 0.2057], ["Pt", "4f", 0, 0.5, 0.0709], ["Pt", "4f", 0, 0.5, 0.5708], ["Al", "2b", 0, 0, 0.5], ["Si", "2c", 0, 0.5, 0.25], ["Si", "4e", 0, 0, 0.1193]], "relaxed_in": "r²SCAN", "before_relaxation": {"source": "a calculated one, made by putting other elements into a structure from the Materials Project or the Crystallography Open Database and relaxing it with the learned potential PET-OMat", "space_group": "I-4m2", "cell": {"a": 4.069, "c": 27.436}, "sites": [["Ca", "4e", 0, 0, 0.3364], ["Pt", "2a", 0, 0, 0], ["Pt", "4e", 0, 0, 0.2062], ["Pt", "4f", 0, 0.5, 0.0711], ["Pt", "4f", 0, 0.5, 0.5717], ["Al", "2b", 0, 0, 0.5], ["Si", "2c", 0, 0.5, 0.25], ["Si", "4e", 0, 0, 0.1195]]}}, "values": {"formation_energy_eV_per_atom": -0.983, "energy_above_hull_meV_per_atom": 44, "cohesive_energy_eV_per_atom": 5.72, "band_gap_eV": 0.0, "states_at_fermi_level_per_eV_per_atom": 0.22, "unenhanced_sommerfeld_coefficient_mJ_per_K2_per_mol_of_atoms": 0.52, "density_g_per_cm3": 11.65, "volume_Å3_per_atom": 17.07, "magnetic_order": "none", "formation_energy_with_spin_orbit_eV_per_atom": -0.952, "band_gap_with_spin_orbit_eV": 0.0, "states_at_fermi_level_with_spin_orbit_per_eV_per_atom": 0.23, "dimensions_of_bonding": 3, "is_polar": false, "nearest_neighbours_Å": {"Pt–Si": 2.35, "Pt–Al": 2.8, "Pt–Pt": 2.8, "Ca–Pt": 3.07}, "neighbours": {"Ca": "9 Pt (4 at 3.07, 4 at 3.23 and 1 at 3.62 Å) and 6 Si (4 at 3.08 and 2 at 3.13 Å)", "Pt1": "8 Pt at 2.80 Å and 4 Al at 2.84 Å [cuboctahedron]", "Pt2": "3 Si (2 at 2.35 and 1 at 2.38 Å) and 5 Ca (4 at 3.07 and 1 at 3.62 Å)", "Pt3 and Pt4": "2 Si at 2.41 Å (113° apart), 6 Pt at 2.80 to 2.84 Å, 2 Al at 2.80 Å and 2 Ca at 3.23 Å", "Al": "12 Pt (8 at 2.80 and 4 at 2.84 Å) [cuboctahedron]", "Si1": "4 Pt at 2.35 Å and 4 Ca at 3.13 Å", "Si2": "5 Pt (1 at 2.38 and 4 at 2.41 Å) and 4 Ca at 3.08 Å"}, "lowest_mixture_of_other_formulas": [{"formula": "CaPt2Si", "space_group": "Cmcm", "share_of_atoms": 0.479, "formation_energy_eV_per_atom": -1.082, "structure_is_from": "our own calculations"}, {"formula": "Ca3Pt23Si11", "space_group": "Fm-3m", "share_of_atoms": 0.316, "formation_energy_eV_per_atom": -0.909, "structure_is_by_analogy": true}, {"formula": "PtAl", "space_group": "P2_13", "share_of_atoms": 0.154, "formation_energy_eV_per_atom": -1.11, "structure_is_from": "the Materials Project"}, {"formula": "CaPt3Si2", "space_group": "C2/m", "share_of_atoms": 0.051, "formation_energy_eV_per_atom": -0.988, "structure_is_by_analogy": true}], "energy_above_that_mixture_meV_per_atom": 44}, "notes_on_the_results": {"notes": ["No lower state came from starting with parallel spins."]}, "run_times": {"relaxation_and_ground_state": ["The learned potential PET-MAD, first guess at the structure, which DFT may not use (13 atoms): 17 s on 4 vCPUs (Intel Xeon).", "Our DFT code, r²SCAN single point, 5 runs (13 atoms): from 12 s (144 k-points, light settings) to 37 s (400 k-points) on 4 vCPUs (AMD EPYC), summing to 1.9 min.", "Our DFT code, r²SCAN relaxation (13 atoms, 243 k-points, 5 steps): 16 s on 16 vCPUs (AMD EPYC).", "Our DFT code, r²SCAN single point with band energies (13 atoms, 200 k-points, bands at 106 k-points): 18 s on 16 vCPUs (AMD EPYC).", "Our DFT code, r²SCAN single point with density of states (13 atoms, 147 k-points, 1,176-point k-mesh for the density of states): 18 s on 16 vCPUs (AMD EPYC).", "Our DFT code, r²SCAN+SOC single point with density of states (13 atoms, 147 k-points, 1,176-point k-mesh for the density of states): 43 s on 16 vCPUs (AMD EPYC).", "Together these used 34 vCPU-minutes."]}}